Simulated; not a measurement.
{"material": "amorphous SiO₂/largely crystalline HfO₂ with an oxide layer of 75% Ta and 25% Zr", "family": "dipole layers between amorphous silica and largely crystalline hafnia", "design": {"dopant": "Zr", "codopant": "Ta", "share": 75}, "added_cations_1e14_per_cm2": {"Ta": 5.44, "Zr": 1.81}, "method": "Learned potentials made this structure. NEP89 quenched the two films, and PET-MAD relaxed them, and then, with every mass set to 25 u, melted the middle of the stack at 5000 K, held it at 3200 K for 4.5 ps, cooled it to 1400 K in 9 ps and then to 100 K, and relaxed it. r²SCAN at 500 eV (PAW, Γ point, dipole correction) then relaxed it for up to 12 steps, towards 0.12 eV/Å. Atoms tagged 0 stayed where the potentials put them, and those tagged 2 moved as one body. The undoped stacks' and crystalline oxides' values were calculated beforehand in the DFT code, with the same PAW files. A threshold shift is the vacuum step of a blank, which is the same stack with a layer of HfO₂, less this stack's.", "check_against_measurements": "This method missed its check: for six elements, differences between mean shifts were 0.32 V off, where 0.25 was allowed and predicting no change gives 0.44. That supports a large change's direction, and not its size. The other quantities are unchecked. No measured shift was compared for Zr.", "limits": "There is no silicon channel, gate metal or fixed charge, and the layer was put at the interface by hand. The potentials have no explicit long-range electrostatics. PET-MAD's energies favour large dipoles more than r²SCAN's do, so it probably exaggerates differences between layers. The slab's free faces can set its gap. The melt's height is fixed by an assumed volume for each oxide, which the added thickness mostly repeats.", "note": "This is one small glass. Its step scatters from glass to glass by 0.6 to 1.2 V, depending on the layer, so only the mean of many is a prediction. A state's shares are as the DFT code divides it among the atoms, and another division would give other shares.", "zero_of_the_shifts": "The blank only adds HfO₂ to HfO₂, which should shift nothing, yet its vacuum step lies 0.26 ± 0.05 V from that of the stack with no layer, for an unknown cause. So the zero of these shifts is unsure by about that much, and those from the blank were mostly more negative than the measured ones. This layer's mean shift is negative from the blank and positive from the stack with no layer, so the calculation doesn't show which way it moves a threshold.", "threshold_shift_of_all_cells_V": {"mean": -0.092, "standard_error": 0.071, "cells": 126, "mean_from_the_stack_with_no_layer": 0.18}, "r2SCAN": {"vacuum_step_hafnia_less_silica_eV": -1.001, "slab_gap_eV": 3.893, "highest_filled_state_shares": {"Si": 0.0, "O": 0.95, "Hf": 0.02, "Ta": 0.01, "Zr": 0.01}, "lowest_empty_state_shares": {"Si": 0.01, "O": 0.36, "Hf": 0.05, "Ta": 0.58, "Zr": 0.01}, "threshold_shift_V": -1.021, "largest_force_left_eV_per_angstrom": 0.078, "dopants": {"Ta": {"effective_coordination_number": 5.53, "oxygen_bond_angstrom": 1.967, "share_of_its_oxygens_on_Si": 0.19, "share_of_its_oxygens_on_Hf": 0.67}, "Zr": {"effective_coordination_number": 4.73, "oxygen_bond_angstrom": 2.028, "share_of_its_oxygens_on_Si": 0.38, "share_of_its_oxygens_on_Hf": 0.5}}, "Si_O_Si_bridges": 41, "oxygens_on_one_Si": 14, "O_O_bonds": 0}, "structure_from_the_learned_potentials": {"cell_angstrom": [10.5, 10.5, 30.0], "elements": "Si O Si O Si O Si Si O O O Si O Si O O O Si O O O O Si O Si O O O O Si O O O O O O Si Si Si Si Si O O O O O Si O O O O O O O O O Si O O O Si Si O O O Si O Si O O Si Si O O Hf Hf O O Hf O Hf O O O O Hf Hf O Hf O Hf O O Hf O O O O O Hf O Hf O O O O Hf O O O O Hf O O Hf O O Hf Hf O O Hf O Hf Hf O Hf O O O Hf O O O Hf O O O O O O Hf Hf O O Ta Ta Ta O O O Zr O O O O O O O Zr O Ta O Ta O O Ta O O O O", "tags": "010100001111110111111101100110010010111010000111100000100001010011010010121221122121122112221112211121211111221211112211122212121221221222121222111111111111111111111111111", "positions_angstrom": [[3.743, 9.258, 7.475], [6.029, 3.444, 10.944], [0.996, 9.025, 6.633], [3.286, 2.736, 10.921], [5.669, 6.847, 7.641], [3.729, 0.395, 7.688], [1.188, 6.043, 6.314], [9.689, 3.949, 6.082], [9.81, 0.972, 13.823], [9.368, 9.412, 15.422], [7.172, 5.81, 11.123], [8.728, 1.174, 9.494], [2.122, 6.934, 10.244], [3.106, 6.007, 11.166], [6.398, 7.084, 9.066], [3.214, 6.879, 15.077], [1.563, 9.129, 16.009], [4.222, 7.335, 13.897], [0.048, 4.556, 10.177], [9.002, 10.489, 10.525], [0.737, 0.851, 17.663], [0.576, 2.8, 11.901], [3.985, 4.706, 6.435], [8.209, 5.598, 15.265], [2.179, 3.328, 11.948], [5.349, 4.508, 5.509], [6.988, 3.467, 7.343], [8.609, 4.024, 12.165], [2.476, 2.71, 13.405], [10.188, 5.199, 8.748], [9.614, 4.097, 7.71], [8.898, 2.532, 10.289], [8.946, 6.193, 9.032], [3.477, 3.138, 6.674], [2.162, 4.924, 11.928], [4.702, 2.614, 8.755], [7.002, 4.394, 11.904], [9.597, 9.104, 11.107], [4.576, 3.471, 10.176], [4.295, 1.884, 7.371], [9.775, 3.516, 11.168], [2.595, 9.152, 6.325], [4.532, 5.652, 7.685], [8.241, 4.316, 5.377], [0.747, 9.041, 8.244], [4.118, 5.065, 10.259], [9.007, 10.088, 13.876], [8.476, 8.035, 10.641], [9.619, 9.123, 12.731], [8.18, 1.117, 6.339], [0.695, 7.567, 5.967], [9.844, 1.242, 8.348], [0.072, 10.287, 6.145], [0.232, 5.026, 5.496], [0.659, 8.895, 10.667], [2.716, 5.594, 5.91], [6.854, 4.629, 6.192], [5.634, 1.477, 6.558], [7.288, 1.22, 8.75], [6.569, 9.405, 16.415], [9.772, 1.103, 6.697], [5.328, 1.326, 19.946], [5.046, 8.304, 7.138], [3.22, 8.6, 8.868], [4.248, 0.664, 16.14], [7.735, 6.773, 9.959], [6.85, 6.189, 6.701], [1.687, 8.349, 9.496], [0.929, 5.877, 7.925], [10.278, 2.436, 5.898], [0.121, 8.466, 16.034], [7.044, 1.832, 7.253], [3.716, 7.326, 18.236], [2.982, 3.049, 22.61], [5.514, 4.674, 19.015], [1.733, 6.541, 24.197], [5.836, 4.796, 24.62], [7.431, 10.156, 13.836], [2.805, 3.264, 20.382], [0.586, 4.792, 24.623], [1.733, 3.043, 24.196], [4.144, 0.981, 20.993], [8.231, 3.043, 22.611], [4.016, 8.332, 20.767], [7.457, 8.624, 18.689], [9.645, 8.291, 23.092], [6.983, 3.044, 24.197], [3.436, 4.813, 18.655], [0.085, 4.757, 19.185], [0.589, 8.292, 24.617], [4.395, 8.295, 23.092], [5.51, 10.045, 22.807], [4.222, 4.844, 20.935], [3.398, 5.745, 16.719], [1.27, 3.062, 19.016], [0.588, 1.294, 24.62], [8.23, 6.546, 22.61], [9.367, 1.299, 20.991], [5.87, 0.02, 19.159], [2.443, 0.127, 16.92], [3.029, 4.797, 24.569], [7.567, 6.799, 20.597], [0.259, 6.54, 22.807], [9.225, 6.523, 19.457], [8.88, 0.127, 18.9], [1.542, 7.975, 20.732], [2.499, 9.917, 20.57], [9.233, 8.461, 20.938], [0.261, 3.044, 22.806], [2.98, 10.043, 22.609], [9.831, 3.003, 15.865], [9.646, 4.792, 23.094], [1.655, 4.912, 20.668], [6.941, 4.8, 20.646], [7.762, 10.105, 20.515], [4.656, 2.658, 19.296], [8.28, 1.297, 24.568], [1.732, 10.042, 24.194], [5.182, 8.509, 19.091], [1.965, 1.676, 15.568], [5.197, 1.481, 13.86], [9.646, 1.294, 23.093], [5.838, 1.294, 24.622], [6.982, 6.544, 24.196], [0.531, 2.407, 14.345], [3.03, 8.294, 24.567], [2.919, 6.432, 20.15], [3.03, 1.295, 24.562], [6.571, 8.532, 20.964], [8.277, 4.795, 24.565], [4.395, 4.795, 23.093], [9.574, 4.45, 20.909], [8.281, 8.294, 24.569], [8.23, 10.045, 22.611], [8.071, 3.126, 20.497], [5.509, 3.044, 22.808], [2.98, 6.544, 22.61], [5.838, 8.296, 24.619], [6.898, 3.344, 15.883], [0.257, 10.043, 22.807], [0.632, 9.874, 19.665], [4.398, 1.294, 23.091], [6.984, 10.044, 24.198], [5.509, 6.546, 22.805], [6.734, 1.532, 20.787], [0.028, 7.998, 19.497], [6.427, 5.162, 15.182], [8.274, 2.94, 17.045], [5.666, 6.745, 14.41], [5.62, 5.474, 17.046], [3.845, 6.844, 12.356], [5.628, 10.242, 14.718], [1.694, 1.368, 20.648], [5.888, 6.637, 19.433], [8.098, 1.084, 16.777], [9.362, 2.751, 18.889], [9.358, 4.776, 17.45], [4.411, 8.948, 13.887], [1.129, 6.553, 18.799], [3.868, 2.378, 14.926], [0.286, 4.406, 14.094], [10.267, 5.168, 15.708], [9.959, 8.512, 17.563], [0.179, 1.337, 19.374], [7.048, 3.359, 18.567], [6.341, 4.425, 13.365], [8.189, 9.713, 17.277], [1.456, 5.044, 16.571], [3.282, 10.004, 18.7], [0.033, 7.041, 15.374], [4.193, 4.242, 15.471]]}, "structure_after_r2SCAN": {"cell_angstrom": [10.5, 10.5, 30.0], "elements": "Si O Si O Si O Si Si O O O Si O Si O O O Si O O O O Si O Si O O O O Si O O O O O O Si Si Si Si Si O O O O O Si O O O O O O O O O Si O O O Si Si O O O Si O Si O O Si Si O O Hf Hf O O Hf O Hf O O O O Hf Hf O Hf O Hf O O Hf O O O O O Hf O Hf O O O O Hf O O O O Hf O O Hf O O Hf Hf O O Hf O Hf Hf O Hf O O O Hf O O O Hf O O O O O O Hf Hf O O Ta Ta Ta O O O Zr O O O O O O O Zr O Ta O Ta O O Ta O O O O", "tags": "010100001111110111111101100110010010111010000111100000100001010011010010121221122121122112221112211121211111221211112211122212121221221222121222111111111111111111111111111", "positions_angstrom": [[3.743, 9.258, 7.475], [6.032, 3.403, 10.909], [0.996, 9.025, 6.633], [3.272, 2.72, 10.876], [5.669, 6.847, 7.641], [3.729, 0.395, 7.688], [1.188, 6.043, 6.314], [9.689, 3.949, 6.082], [9.876, 0.966, 13.734], [9.301, 9.446, 15.317], [7.169, 5.769, 11.09], [8.726, 1.16, 9.492], [2.115, 6.896, 10.178], [3.098, 5.99, 11.112], [6.398, 7.084, 9.066], [3.162, 6.957, 14.97], [1.487, 9.174, 15.838], [4.187, 7.378, 13.797], [0.032, 4.549, 10.174], [9.005, 10.458, 10.496], [0.647, 0.808, 17.507], [0.576, 2.779, 11.859], [3.985, 4.706, 6.435], [8.141, 5.575, 15.158], [2.17, 3.315, 11.9], [5.349, 4.508, 5.509], [6.988, 3.467, 7.343], [8.586, 3.991, 12.163], [2.48, 2.72, 13.356], [10.188, 5.199, 8.748], [9.614, 4.097, 7.71], [8.897, 2.513, 10.289], [8.946, 6.193, 9.032], [3.477, 3.138, 6.674], [2.155, 4.909, 11.869], [4.702, 2.614, 8.755], [6.986, 4.359, 11.873], [9.589, 9.072, 11.085], [4.576, 3.455, 10.168], [4.295, 1.884, 7.371], [9.762, 3.506, 11.164], [2.595, 9.152, 6.325], [4.532, 5.652, 7.685], [8.241, 4.316, 5.377], [0.747, 9.041, 8.244], [4.129, 5.047, 10.233], [8.995, 10.133, 13.78], [8.451, 8.016, 10.647], [9.613, 9.102, 12.702], [8.18, 1.117, 6.339], [0.695, 7.567, 5.967], [9.844, 1.242, 8.348], [0.072, 10.287, 6.145], [0.232, 5.026, 5.496], [0.65, 8.847, 10.653], [2.716, 5.594, 5.91], [6.854, 4.629, 6.192], [5.634, 1.477, 6.558], [7.288, 1.22, 8.75], [6.508, 9.406, 16.25], [9.772, 1.103, 6.697], [5.234, 1.317, 19.778], [5.046, 8.304, 7.138], [3.22, 8.6, 8.868], [4.223, 0.651, 15.992], [7.729, 6.756, 9.954], [6.85, 6.189, 6.701], [1.685, 8.331, 9.481], [0.929, 5.877, 7.925], [10.278, 2.436, 5.898], [0.054, 8.489, 15.9], [7.044, 1.832, 7.253], [3.636, 7.344, 18.087], [2.879, 3.042, 22.45], [5.428, 4.677, 18.887], [1.63, 6.534, 24.037], [5.734, 4.789, 24.461], [7.425, 10.273, 13.687], [2.71, 3.255, 20.219], [0.484, 4.785, 24.463], [1.631, 3.037, 24.037], [4.054, 0.97, 20.83], [8.129, 3.036, 22.451], [3.926, 8.329, 20.613], [7.388, 8.62, 18.55], [9.542, 8.285, 22.933], [6.881, 3.037, 24.037], [3.356, 4.823, 18.501], [0.005, 4.761, 19.042], [0.486, 8.285, 24.457], [4.293, 8.289, 22.932], [5.408, 10.038, 22.647], [4.133, 4.837, 20.774], [3.311, 5.785, 16.593], [1.186, 3.056, 18.844], [0.486, 1.287, 24.46], [8.128, 6.54, 22.45], [9.275, 1.296, 20.833], [5.782, 0.014, 18.991], [2.389, 0.148, 16.771], [2.927, 4.79, 24.409], [7.485, 6.796, 20.441], [0.156, 6.533, 22.647], [9.156, 6.511, 19.317], [8.788, 0.129, 18.752], [1.452, 7.968, 20.6], [2.404, 9.918, 20.419], [9.135, 8.455, 20.783], [0.158, 3.037, 22.646], [2.877, 10.036, 22.449], [9.734, 3.024, 15.715], [9.543, 4.785, 22.934], [1.57, 4.898, 20.515], [6.855, 4.796, 20.509], [7.675, 10.103, 20.367], [4.557, 2.644, 19.121], [8.178, 1.29, 24.408], [1.629, 10.035, 24.034], [5.115, 8.504, 18.954], [1.97, 1.796, 15.558], [5.14, 1.512, 13.715], [9.543, 1.288, 22.933], [5.735, 1.287, 24.462], [6.879, 6.538, 24.036], [0.533, 2.434, 14.287], [2.928, 8.287, 24.407], [2.825, 6.438, 20.01], [2.927, 1.289, 24.402], [6.478, 8.529, 20.81], [8.175, 4.788, 24.405], [4.293, 4.788, 22.934], [9.485, 4.435, 20.752], [8.178, 8.288, 24.409], [8.127, 10.039, 22.451], [7.985, 3.118, 20.345], [5.407, 3.038, 22.648], [2.878, 6.538, 22.45], [5.736, 8.29, 24.46], [6.761, 3.33, 15.768], [0.154, 10.036, 22.647], [0.536, 9.871, 19.547], [4.295, 1.287, 22.931], [6.881, 10.037, 24.038], [5.407, 6.539, 22.646], [6.632, 1.535, 20.626], [-0.054, 7.996, 19.359], [6.344, 5.185, 15.098], [8.176, 2.95, 16.903], [5.62, 6.772, 14.311], [5.55, 5.5, 16.932], [3.827, 6.851, 12.274], [5.605, 10.279, 14.555], [1.604, 1.37, 20.493], [5.816, 6.634, 19.276], [8.006, 1.093, 16.636], [9.27, 2.734, 18.727], [9.296, 4.771, 17.317], [4.387, 8.987, 13.725], [1.055, 6.555, 18.658], [3.885, 2.418, 14.859], [0.261, 4.417, 13.976], [10.188, 5.187, 15.571], [9.898, 8.513, 17.428], [0.098, 1.332, 19.206], [6.963, 3.37, 18.424], [6.262, 4.415, 13.296], [8.113, 9.716, 17.136], [1.376, 5.098, 16.438], [3.177, 10.024, 18.546], [-0.064, 7.068, 15.23], [4.14, 4.321, 15.328]]}, "run_times": ["melt and quench of 2 cells with the learned potential PET-MAD, 64 runs (171 atoms): 2,105 to 7,622 s each on 4 vCPUs (AMD EPYC, Intel Xeon).", "r²SCAN relaxation, 127 runs (171 atoms): 131 to 678 s each on 16 vCPUs (AMD EPYC, Intel Xeon).", "HSE06 single point, 4 runs (171 atoms): 549 to 724 s each on 16 vCPUs (AMD EPYC)."]}